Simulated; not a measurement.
{"formula": "Tb2GeTaN5", "space_group": "Cmc2_1", "property": "refractive index and optical absorption", "method": {"name": "r²SCAN by independent particles, moved to HSE06's gap, without excitons, local fields, phonons or spin–orbit coupling", "program": "our DFT code", "known_error": "We have no test with 4f electrons held in the core, and in our tests on 54 other crystals with direct gaps over 1.2 eV, it missed the refractive index measured below the gap by 3% on average."}, "notes": ["The 4f electrons of Tb are held in the core, so every transition from or to them is missing, and the real crystal can absorb light below these onsets.", "The onsets share the error of HSE06's gap. In our tests on six semiconductors with 4f electrons in the core, HSE06's gap was narrower than the measured one, mostly an edge of absorption, by 0.35 eV on average and by up to 0.6.", "Coordinates of k are in the reciprocal axes of the conventional cell.", "The remaining notes are on the crystal's structure and ground state.", "Tb is calculated as trivalent, with its 4f electrons held in the core, so their moment and levels are left out. Its PAW file is pslibrary's, regenerated with an added f projector that was set by agreement with VASP.", "The ground state's values with spin–orbit coupling are our DFT code's without it, plus the changes that VASP finds in r²SCAN, since our DFT code can't add it with our PAW files that hold 4f electrons in the core."], "caution": "Some of these results are doubtful; see the notes after them.", "structure": {"cell": {"a": 3.165, "b": 13.633, "c": 10.131}, "sites": [["Tb", "4a", 0, 0.1171, 0], ["Tb", "4a", 0, 0.1302, 0.4295], ["Ge", "4a", 0, 0.4922, 0.2379], ["Ta", "4a", 0, 0.224, 0.7065], ["N", "4a", 0, 0.0574, 0.6656], ["N", "4a", 0, 0.2858, 0.0695], ["N", "4a", 0, 0.2972, 0.3413], ["N", "4a", 0, 0.3695, 0.7031], ["N", "4a", 0, 0.4999, 0.4199]], "relaxed_in": "r²SCAN", "starting_structure": "a calculated one from the Alexandria database"}, "values": {"refractive_index_at_long_wavelengths": 2.85, "electronic_permittivity": 8.09, "refractive_index_at_589_nm": 3.07, "refractive_index_at_589_nm_by_polarisation": {"along a": 3.19, "along b": 3.07, "along c": 2.96}, "birefringence_at_long_wavelengths": 0.272, "birefringence_at_589_nm": 0.237, "abbe_number": null, "onset_of_direct_absorption_at_1_per_μm_eV": 1.58, "onset_above_band_gap_eV": 0.5, "onset_of_direct_absorption_at_10_per_μm_eV": 2.69, "direct_absorption_at_589_nm_per_μm": 4.9, "efficiency_of_an_ideal_solar_cell_0.5_μm_thick_by_direct_absorption_percent": 20.1}, "ground_state": {"method": "r²SCAN", "program": "our DFT code", "energy_above_hull_meV_per_atom": 0, "magnetic_order_without_4f_moments": "none"}, "notes_on_the_results": {"notes": ["Every transition is moved up by 0.51 eV, which makes the least direct gap 1.39 eV, as in HSE06. The band gap in HSE06 is 1.08 eV, and without phonons nothing is absorbed between the two.", "The transition across r²SCAN's least direct gap, at a point near k = (0, 0.61, 0), is weak: its Kane energy 2|p|²/m is 0.01 eV, as a mean over polarisations (0.00 along a, 0.00 along b and 0.04 along c). The first transition at that point whose mean Kane energy is 1 eV or more lies 2.02 eV higher.", "Some polarisation reaches 1 per μm at 1.57 eV, and at 1.70 eV all of them do, a spread of 0.13 eV. By axis, it is first reached at 1.58 eV along a, 1.70 eV along b and 1.57 eV along c.", "Up to 8 eV, the mean ε₂, smoothed by 0.1 eV, has peaks of 7.1 at 4.7 eV and 7.1 at 5.5 eV.", "Light of 589 nm lies above the direct gap, so the index there is the real part of a complex one, which we haven't tested and which can change fast with the wavelength. The mean index rises by 0.0676 from 656 to 486 nm, for an Abbe number of 30.7, which doesn't count, since the crystal absorbs at or near those wavelengths.", "Sunlight (AM1.5G) offers 44.6 mA/cm² above the band gap of 1.08 eV, of which a film 500 nm thick on a mirror, with no reflection at its front, absorbs 28.2 by direct transitions. With only the radiative loss of a perfect absorber with that gap, a film's efficiency would be 20.1%. With so indirect a gap a real film also absorbs with a phonon's help, as silicon does, and could be far more efficient.", "The remaining notes are on the crystal's structure and ground state.", "At its size, the gap in r²SCAN is typically 20 to 40% too narrow, by our tests, and can be under half the real one."]}, "run_times": {"this_property": ["Our DFT code, HSE06 single point with band energies (18 atoms, 80 k-points, bands at 1 k-point): 6.5 min on 16 vCPUs (Intel Xeon).", "Our DFT code, r²SCAN single point with independent-particle optics (18 atoms, 180 k-points, 90-point k-mesh for the optics, 154 bands, k·p interpolation between the k-points): 4.5 min on 4 vCPUs (Intel Xeon).", "Our DFT code, r²SCAN single point with independent-particle optics (18 atoms, 180 k-points, 1 k-point for the optics, 53 empty bands): 2.2 min on 4 vCPUs (Intel Xeon).", "Together these used 2.2 vCPU-hours."]}}